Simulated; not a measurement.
{"formula": "Nb12RhAu3", "space_group": "Pmmm", "property": "relaxed structure and formation energy", "method": {"name": "r²SCAN", "program": "our DFT code", "known_error": "On alloys and other crystals with few anions or none in our tests, it missed measured formation enthalpies by 0.05 eV per atom and volumes by 1.5% on average. Its competing phases and elements may have used any of our builds. Put on one zero, their energies agreed within 0.13 meV per atom in nine of ten, but about one magnetic run in fifty ended in another state."}, "notes": ["A learned potential took the relaxation's first steps, and DFT finished it. No distortion of lower symmetry was looked for, except any that an order of spins or orbitals brings, so the crystal may be unstable against one.", "The values with spin–orbit coupling rest on a further run, with no atom moved. All the others leave it out. In our tests on six compounds, our DFT code and VASP differed by 0.01 eV per atom on average in the coupling's effect on the formation energy.", "The hull is built from a list of measured and predicted phases of these elements, in the same method. Most of those were relaxed by a learned potential and then loosely by DFT, which in a few left the potential's cell as it was.", "In our tests the cohesive energies of 22 transition metals missed by 0.4 eV per atom on average, and a compound carries its elements' errors in proportion.", "The states at the Fermi level are averaged over about 0.1 eV.", "A label such as Nb1 counts that element's sites, in the structure's order.", "The formation energy is relative to bcc Nb, fcc Rh and fcc Au.", "Our list of phases has no other structure of this formula, so none was compared."], "structure": {"cell": {"a": 5.195, "b": 5.201, "c": 10.41}, "sites": [["Nb", "2i", 0.255, 0, 0], ["Nb", "2j", 0.25, 0, 0.5], ["Nb", "2r", 0, 0.5, 0.1209], ["Nb", "2r", 0, 0.5, 0.3735], ["Nb", "4v", 0.5, 0.2535, 0.2467], ["Rh", "1f", 0.5, 0.5, 0], ["Au", "1h", 0.5, 0.5, 0.5], ["Au", "2q", 0, 0, 0.249]], "relaxed_in": "r²SCAN", "before_relaxation": {"source": "a guess, made by putting other elements into another crystal's structure, and relaxing or resizing it with learned potentials", "space_group": "Pmmm", "cell": {"a": 5.194, "b": 5.207, "c": 10.411}, "sites": [["Nb", "2i", 0.2537, 0, 0], ["Nb", "2j", 0.2493, 0, 0.5], ["Nb", "2r", 0, 0.5, 0.1223], ["Nb", "2r", 0, 0.5, 0.3739], ["Nb", "4v", 0.5, 0.2522, 0.2451], ["Rh", "1f", 0.5, 0.5, 0], ["Au", "1h", 0.5, 0.5, 0.5], ["Au", "2q", 0, 0, 0.249]]}}, "values": {"formation_energy_eV_per_atom": -0.176, "energy_above_hull_meV_per_atom": 4, "cohesive_energy_eV_per_atom": 5.98, "band_gap_eV": 0.0, "states_at_fermi_level_per_eV_per_atom": 1.32, "unenhanced_sommerfeld_coefficient_mJ_per_K2_per_mol_of_atoms": 3.1, "density_g_per_cm3": 10.68, "volume_Å3_per_atom": 17.58, "magnetic_order": "none", "formation_energy_with_spin_orbit_eV_per_atom": -0.201, "band_gap_with_spin_orbit_eV": 0.0, "states_at_fermi_level_with_spin_orbit_per_eV_per_atom": 1.3, "dimensions_of_bonding": 3, "is_polar": false, "nearest_neighbours_Å": {"Nb–Nb": 2.52, "Nb–Rh": 2.87, "Nb–Au": 2.91}, "neighbours": {"Nb1 and Nb3": "10 Nb (2 at 2.52 to 2.65 and 8 at 3.16 to 3.18 Å), 2 Rh at 2.89 to 2.90 Å and 2 Au at 2.91 to 2.92 Å", "Nb2 and Nb4": "10 Nb (2 at 2.60 to 2.63 and 8 at 3.18 to 3.22 Å) and 4 Au at 2.91 to 2.92 Å", "Nb5": "10 Nb (2 at 2.56 to 2.64 and 8 at 3.16 to 3.22 Å), 1 Rh at 2.87 Å and 3 Au (2 at 2.91 and 1 at 2.93 Å)", "Rh": "12 Nb (4 at 2.87, 4 at 2.89 and 4 at 2.90 Å) [icosahedron]", "Au1 and Au2": "12 Nb at 2.91 to 2.93 Å [icosahedron]"}, "lowest_mixture_of_other_formulas": [{"formula": "Nb13Au3", "space_group": "Pmmm", "share_of_atoms": 0.529, "formation_energy_eV_per_atom": -0.11, "structure_is_by_analogy": true}, {"formula": "Nb3Rh", "space_group": "Pm-3n", "share_of_atoms": 0.25, "formation_energy_eV_per_atom": -0.315, "structure_is_from": "the Materials Project"}, {"formula": "Nb3Au2", "space_group": "I4/mmm", "share_of_atoms": 0.221, "formation_energy_eV_per_atom": -0.193, "structure_is_from": "the Materials Project"}], "energy_above_that_mixture_meV_per_atom": 4}, "notes_on_the_results": {"notes": ["The relaxed crystal is itself among the listed phases, one built by analogy with a form of Nb₁₂IrAu₃.", "No lower state came from starting with parallel or opposed spins."]}, "run_times": {"relaxation_and_ground_state": ["The learned potential PET-MAD, first guess at the structure, which DFT may not use (16 atoms): 10 s on 4 vCPUs (Intel Xeon).", "Our DFT code, r²SCAN single point, 4 runs (16 atoms): from 19 s (144 k-points, light settings) to 42 s (36 k-points, spin-polarised) on 4 vCPUs (AMD EPYC), summing to 1.8 min.", "Our DFT code, r²SCAN single point, 18 runs: from 14 s to 43 s (both of those: 16 atoms, 144 k-points, spin-polarised, light settings) on 16 vCPUs, summing to 6.8 min.", "Our DFT code, r²SCAN relaxation (16 atoms, 144 k-points, 5 steps): 16 s on 16 vCPUs (AMD EPYC).", "Our DFT code, r²SCAN single point with band energies (16 atoms, 180 k-points, bands at 170 k-points): 22 s on 16 vCPUs (AMD EPYC).", "Our DFT code, r²SCAN single point with density of states (16 atoms, 64 k-points, 512-point k-mesh for the density of states): 17 s on 16 vCPUs (AMD EPYC).", "Our DFT code, r²SCAN+SOC single point with density of states (16 atoms, 64 k-points, 512-point k-mesh for the density of states): 43 s on 16 vCPUs (AMD EPYC).", "Together these used 2.4 vCPU-hours."]}}